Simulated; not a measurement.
{"formula": "Ti3Rh2In3", "space_group": "P-62m", "property": "electron–phonon coupling and superconductivity", "method": {"name": "Harmonic phonons and their coupling to the electrons by linear response in r²SCAN, without spin–orbit coupling, and then the isotropic Eliashberg equations, with an assumed μ* of 0.13, the conventional value (arXiv:cond-mat/9604124), which we take at the phonons' root mean square energy", "program": "dft", "known_error": "In our tests on 39 superconductors it gave 0.3 to 5.5 times the measured transition temperature, and typically 1.3 times, on 20 its λ was typically 1.5 times the value inferred from experiment, and a few metals that hardly superconduct, or don't, got transitions of up to 12 K."}, "notes": ["The mesh of phonons stands for a supercell 12 Å wide. The electrons' smearing of 0.4 eV, with which the phonons were calculated, can hide a weak charge-density wave. For the sums over the Fermi surface, the phonons and their coupling were interpolated onto a much denser mesh.", "A transition temperature of zero means that none was found down to 0.1 K."], "structure": {"cell": {"a": 7.276, "c": 3.069}, "sites": [["Ti", "3f", 0.4189, 0, 0], ["Rh", "2d", "1/3", "2/3", 0.5], ["In", "3g", 0.7635, 0, 0.5]], "relaxed_in": "r²SCAN", "starting_structure": "a calculated one from the Materials Project"}, "values": {"electron_phonon_coupling_lambda": 0.28, "lambda_by_the_element_that_moves": {"Ti": 0.11, "Rh": 0.08, "In": 0.1}, "three_lowest_branches_share_of_lambda_percent": 13, "most_strongly_coupled_share_of_the_zone_that_gives_half_of_lambda_percent": 30, "superconducting_temperature_K": 0.0, "superconducting_temperature_at_other_mu_star_K": {"0.10": 0, "0.16": 0}, "superconducting_temperature_anisotropic_K": 0.0, "sommerfeld_coefficient_with_phonon_enhancement_mJ_per_K2_per_mol_of_formula_units": 9.5, "states_of_both_spins_at_fermi_level_per_eV_per_atom": 0.39, "plasma_energy_eV": 2.5, "root_mean_square_fermi_speed_1e6_m_per_s": 0.33, "coupling_weighted_logarithmic_mean_phonon_energy_meV": 18, "coupling_weighted_root_mean_square_phonon_energy_meV": 20, "lambda_times_mean_square_phonon_energy_meV2": 110, "phonon_energy_below_which_half_of_lambda_lies_meV": 20, "highest_phonon_energy_meV": 36}, "ground_state": {"method": "r²SCAN", "program": "dft", "energy_above_hull_meV_per_atom": 0, "magnetic_order": "none"}, "notes_on_the_results": {"notes": ["With an eighth of the points on the mesh for the Fermi surface, λ comes out 13% lower. That is usually mostly the coarser mesh's own error, and no error bar. The density of states on the mesh for the Fermi surface is 3% below the converged one, so λ is probably about as much too low. The figure that is given for the states at the Fermi level is the converged one, and not the mesh's. The phonons' own mesh wasn't refined."]}, "run_times": {"this_property": ["r²SCAN single point, 2 runs (8 atoms): 4 s (128 k-points) and 31 s (784 k-points) on 4 vCPUs.", "r²SCAN relaxation (8 atoms, 300 k-points, 3 steps): 16 s on 4 vCPUs (Intel Xeon Platinum 8488C).", "r²SCAN DFPT electron–phonon coupling with its ground state, Boltzmann resistivity and Eliashberg equations (8 atoms, 432 k-points, 16-point q-mesh, 5,488-point fine k- and q-mesh): 27 min on 60 vCPUs (AMD EPYC).", "Together these used 27 vCPU-hours."]}}